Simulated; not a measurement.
{"formula": "Zr2Al4C5", "space_group": "R-3m", "property": "optical response and colour of a metal", "method": {"name": "r²SCAN", "program": "dft", "known_error": "In our tests on 21 metals, its reflectance near 633 nm missed the measured one by 4 percentage points in the median, but by 19 to 28 in copper, TiN and AuAl₂, and in an earlier test by 38 in VN."}, "notes": ["The spectrum is that of independent particles, without local fields or spin–orbit coupling. The free electrons' damping isn't calculated, but taken as 0.1 eV. The transitions between bands are smeared by 0.1 eV, and their lifetimes, which would smooth peaks and dips, are left out.", "A reflectance is a flat surface's at normal incidence, and the colour is that of its mirror reflection in daylight. They and ε are means over polarisations. The film is free-standing and has that mean ε, and the sunlight is AM1.5G. The sphere is far smaller than the wavelength, and a value for a range is a mean over photon energy. The dip is the lowest clear local minimum from 390 to 750 nm, and its place is only rough.", "The lowest plasmon is taken as the first energy at which ε₁ rises through zero with an ε₂ under 2, or under 5 if that zero is sharp. The strongest peak of energy loss can lie far higher. Over 8 eV ε₁ often grazes zero, so the plasmon can be many eV wide, and another zero could have counted. Its energy hasn't been tested against measurement.", "The remaining notes are on the crystal's structure and ground state.", "A measured crystal that otherwise matches it is reported with a distortion to a lower symmetry, which the calculated one lacks."], "values": {"unscreened_plasma_energy_of_free_electrons_eV": 2.35, "least_unscreened_plasma_energy_over_polarisations_eV": 1.1, "polarisation_of_plasmon_and_onset": "across c", "lowest_plasmon_eV": 19.95, "interband_onset_eV": null, "reflectance_percent": {"450 nm": 22, "550 nm": 33, "633 nm": 46, "650 nm": 45}, "permittivity_at_633_nm": {"ε1": 4.6, "ε2": 15}, "dip_in_reflectance": {"wavelength_nm": 460, "reflectance_percent": 22}, "interband_ε2": {"0.5 eV": 9.8, "0.75 eV": 5.0, "1 eV": 6.7, "1.25 eV": 9.6, "1.5 eV": 9.6, "2 eV": 14, "3 eV": 4.5, "5 eV": 7.6}, "colour_CIELAB": {"L*": 66, "a*": 9, "b*": 18, "C*": 21}, "sunlight_absorbed_by_an_opaque_piece_percent": 64, "daylight_through_a_10_nm_film_percent": 47, "width_of_hyperbolic_range_eV": 0.0, "absorption_of_a_small_sphere_in_water_um2_per_um3": {"400 to 700 nm": 15, "700 to 1350 nm": 4.8}, "mean_interband_ε2_from_800_to_2500_nm": 7.8}, "structure": {"cell": {"a": 3.342, "c": 41.013}, "sites": [["Zr", "6c", 0, 0, 0.3665], ["Al", "6c", 0, 0, 0.0891], ["Al", "6c", 0, 0, 0.1891], ["C", "3a", 0, 0, 0], ["C", "6c", 0, 0, 0.1363], ["C", "6c", 0, 0, 0.2662]], "relaxed_in": "r²SCAN", "starting_structure": "a calculated one from the Materials Project"}, "ground_state": {"method": "r²SCAN", "program": "dft", "energy_above_hull_meV_per_atom": 29, "magnetic_order": "none"}, "notes_on_the_results": {"notes": ["The free electrons' plasma energy is 2.35 eV (2.8 across c and 1.1 along c). The plasmon is given for light polarised across c, where the crystal conducts best. That polarisation's ε₁ first rises through zero at 0.76 eV, but with an ε₂ of 5.0 that is too damped to count as a plasmon. With such a loss a zero counts only if its width is under a fifth of its energy, and this one's width is 0.20 eV, which depends on the assumed damping. The lowest zero that is sharp, or has little loss, is the plasmon at 19.95 eV.", "Up to 8 eV, the mean ε₂ of the transitions between bands has local peaks of 15 at 1.9 eV, 9.8 at 4.6 eV and 11 at 6.1 eV. For light polarised across c, the ε₂ of the transitions between bands is already over 1 at 0.3 eV, the lowest energy that is looked at, so no onset is given. A clear window, in which it stays under 1 just above the plasmon, is looked for only where the plasmon lies under 5 eV.", "At 633 nm, depending on the polarisation, it reflects 48% across c and 43% along c, a contrast of 5 points.", "Between 0.5 and 5 eV, a small sphere of it in water absorbs with its most prominent peak at 2.24 eV, where its cross-section for each volume is 22 μm² per μm³ and ε is 0.66 + 7.3i for the polarisation that absorbs most. By 5 eV that cross-section has risen further, to 28. The sphere's plasmon needs ε₁ near −3.5 and a small ε₂.", "From 7.08 eV to 7.60 eV, ε₁ is negative for one polarisation and positive for another, and that is the widest of several such stretches. But to count as hyperbolic it has to be larger in size than ε₂ in both, and no such range is 0.05 eV wide. Within that stretch it comes nearest at 7.44 eV, where ε is 1.1 + 10i across c and −0.73 + 9.0i along c."]}, "run_times": {"this_property": ["r²SCAN single point with independent-particle optics (11 atoms, 578 k-points, 53 empty bands): 6.7 min on 4 vCPUs (AMD EPYC)."]}}